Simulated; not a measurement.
{"formula": "RbNaPbSe2", "space_group": "C2/m", "property": "relaxed structure and formation energy", "method": {"name": "r²SCAN+rVV10", "program": "dft"}, "notes": ["A learned potential took the relaxation's first steps, and DFT finished it. No distortion of lower symmetry was looked for, except any that an order of spins or orbitals brings, so the crystal may be unstable against one.", "The values with spin–orbit coupling rest on a further run, with no atom moved. All the others leave it out. In our tests on four compounds of Pb, formation energies lay 0.12 eV per atom below measured enthalpies on average without the coupling, and 0.03 below with it.", "The hull is built from a list of measured and predicted phases of these elements, in the same method. Most of those were relaxed by a learned potential and then loosely by DFT, which in a few left the potential's cell as it was.", "Without spin–orbit coupling, which lowers free atoms of Tl, Pb, Bi and Po, the cohesive energy is too high.", "A label such as Se1 counts that element's sites, in the structure's order.", "The formation energy is relative to bcc Rb, bcc Na, fcc Pb and trigonal Se.", "Our list of phases has no other structure of this formula, so none was compared.", "Without spin–orbit coupling, the gap in r²SCAN+rVV10 of a compound of Pb, Bi or Po can be far wider than the real one, as it is in PbTe and Bi₂Te₃.", "With spin–orbit coupling a gap in r²SCAN+rVV10 is usually too narrow, so it needn't be nearer the real one than the gap without."], "structure": {"cell": {"a": 15.751, "b": 4.73, "c": 9.62, "beta": 92.64}, "sites": [["Rb", "4i", 0.1793, 0, 0.1793], ["Na", "4i", 0.1909, 0, 0.563], ["Pb", "4i", 0.4461, 0, 0.2847], ["Se", "4i", 0.1442, 0, 0.8348], ["Se", "4i", 0.3728, 0, 0.5493]], "relaxed_in": "r²SCAN+rVV10", "before_relaxation": {"source": "a calculated one from the Alexandria database", "space_group": "C2/m", "cell": {"a": 16.232, "b": 4.851, "c": 9.848, "beta": 96.32}, "sites": [["Rb", "4i", 0.1808, 0, 0.1682], ["Na", "4i", 0.1895, 0, 0.5554], ["Pb", "4i", 0.4403, 0, 0.3034], ["Se", "4i", 0.145, 0, 0.8231], ["Se", "4i", 0.3716, 0, 0.5656]]}}, "values": {"formation_energy_eV_per_atom": -0.965, "energy_above_hull_meV_per_atom": 87, "cohesive_energy_eV_per_atom": 3.06, "band_gap_eV": 1.73, "gap_is_direct": false, "least_direct_gap_eV": 1.94, "density_g_per_cm3": 4.39, "volume_Å3_per_atom": 35.8, "magnetic_order": "none", "formation_energy_with_spin_orbit_eV_per_atom": -0.932, "band_gap_with_spin_orbit_eV": 1.53, "least_direct_gap_with_spin_orbit_eV": 1.74, "dimensions_of_bonding": 3, "is_polar": false, "nearest_neighbours_Å": {"Na–Se": 2.75, "Pb–Se": 2.84, "Rb–Se": 3.34}, "neighbours": {"Rb": "5 Se (1 at 3.34, 2 at 3.64 and 2 at 3.66 Å) [distorted RbSe₅ square pyramid]", "Na": "4 Se (1 at 2.75, 2 at 2.77 and 1 at 2.88 Å) [NaSe₄ tetrahedron, angles 105 to 117°]", "Pb": "4 Se (1 at 2.84, 2 at 2.96 and 1 at 3.20 Å) [PbSe₄, with angles of 87, 98, 106 and 126°]", "Se1": "1 Na at 2.75 Å, 2 Pb at 2.96 Å and 3 Rb (1 at 3.34 and 2 at 3.66 Å)", "Se2": "3 Na (2 at 2.77 and 1 at 2.88 Å), 2 Pb at 2.84 and 3.20 Å and 2 Rb at 3.64 Å"}, "shortest_distances_of_other_pairs_Å": {"Na–Na": 3.28, "Na–Pb": 3.56, "Rb–Na": 3.69}, "lowest_mixture_of_other_formulas": [{"formula": "RbNaSe", "space_group": "P4/nmm", "share_of_atoms": 0.6, "formation_energy_eV_per_atom": -1.309, "structure_is_by_analogy": true}, {"formula": "PbSe", "space_group": "Fm-3m", "share_of_atoms": 0.4, "formation_energy_eV_per_atom": -0.669, "structure_is_from": "the Materials Project"}], "energy_above_that_mixture_meV_per_atom": 87}, "notes_on_the_results": {"notes": ["Through its 4 Se, Na shares edges with 2 Na and 2 Pb, and corners with 2 Na (Na–Se–Na 117°) and 4 Pb. Through its 4 Se, Pb shares edges with 2 Na and 1 Pb, and corners with 4 Na and 2 Pb (Pb–Se–Pb 106°). That count leaves out Rb.", "No moments survive from a start with parallel spins.", "The band gap is indirect, from a point near k = (1, 0.27, −0.45) to the zone-boundary point k = (1, 0, 0). The least direct gap lies at the zone-boundary point k = (1, 0, 0). Here k is in the reciprocal axes of the conventional cell."], "on_the_method": {"known_error": "On compounds with a large volume per atom in our tests, it missed measured formation enthalpies by 0.06 eV per atom and volumes by 1.7% on average. Its competing phases and elements may have used any of our builds. Put on one zero, their energies agreed within 0.13 meV per atom in nine of ten, but about one magnetic run in fifty ended in another state."}}, "run_times": {"relaxation_and_ground_state": ["The learned potential PET-MAD, first guess at the structure, which DFT may not use (10 atoms): 16 s on 4 vCPUs (AMD EPYC).", "r²SCAN+rVV10 single point, 2 runs (10 atoms): 14 s (24 k-points) and 28 s (30 k-points, spin-polarised) on 4 vCPUs (Intel Xeon).", "r²SCAN+rVV10 relaxation, 2 runs (10 atoms): 8 s (108 k-points, 2 steps) and 21 s (30 k-points, 11 steps) on 16 vCPUs (Intel Xeon).", "r²SCAN+rVV10 single point with band energies (10 atoms, 30 k-points, bands at 64 k-points): 14 s on 16 vCPUs (Intel Xeon).", "r²SCAN+rVV10 single point with band energies, 2 runs (10 atoms, 30 k-points): 19 s (bands at 20 k-points) and 21 s (bands at 15 k-points) on 4 vCPUs (Intel Xeon).", "r²SCAN+rVV10+SOC single point with band energies, 2 runs (10 atoms, 24 k-points): 18 s (with a search for the band edges over many further k-points) and 21 s (bands at 11 k-points) on 16 vCPUs (Intel Xeon).", "Together these used 28 vCPU-minutes."]}}